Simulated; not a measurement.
{"formula": "Rb3BiV2O8", "space_group": "P-3m1", "property": "orbital make-up of the electronic states", "method": {"name": "r²SCAN, with Löwdin's projections of the states", "program": "our DFT code", "known_error": "In our tests on 61 crystals, our DFT code and VASP agreed within 0.05 eV on a centre and 1 point on a share nine times in ten, but another choice of orbitals often changes a share by 10 to 60% of itself, and typically moves a centre by 0.1 eV, or by 0.3 for an early metal's d and 0.7 for a metal's p."}, "notes": ["Our DFT code projects the states on free atoms' orbitals, made orthogonal by Löwdin's method, and our own script averages over energy, so counts and shares are approximate.", "A shell's centre is the mean energy of the middle 80% of its filled states, over all its element's atoms, and its marks are the means around their 10% and 90% points. Its count includes its share of the bonds, so a formally empty shell has one too.", "What a shell has below the lowest energy that is counted, as in the 2s bands of N, O and F, is left out, so its count can be short.", "Energies are from the valence-band top, and states are counted down to −12 eV, or −17 for Rb 4p and Bi 6s. A shell may have gaps between its marks, so its centre is a mean and needn't be a level. Weight in a distant band can pull a mark far out, and the centre too.", "The shares of the highest filled and the lowest empty state are means over any states that are degenerate with them. Those within 0.3 eV can differ, since a flatter band nearby can outweigh that state.", "The rest of the states lies in shells that aren't named, such as most elements' outer s, or in no orbital, as between the atoms. Most metals' empty p shells aren't projected on, so their neighbours' counts and shares take in part of that weight.", "These states are calculated without spin–orbit coupling, which would split Bi 6p and Rb 4p.", "The remaining notes are on the crystal's structure and ground state.", "With spin–orbit coupling a gap in r²SCAN is usually too narrow, so it needn't be nearer the real one than the gap without."], "values": {"filled_shells": {"Rb 4p": {"electrons_per_atom": 6.0, "centre_eV": -8.84, "lower_mark_eV": -9.0, "upper_mark_eV": -8.7}, "Bi 6s": {"electrons_per_atom": 1.7, "centre_eV": -7.34, "lower_mark_eV": -9.1, "upper_mark_eV": -0.1}, "Bi 6p": {"electrons_per_atom": 1.2, "centre_eV": -3.84, "lower_mark_eV": -4.3, "upper_mark_eV": -2.3}, "V 3d": {"electrons_per_atom": 3.0, "centre_eV": -2.78, "lower_mark_eV": -3.9, "upper_mark_eV": -1.8}, "O 2p": {"electrons_per_atom": 4.9, "centre_eV": -1.77, "lower_mark_eV": -3.5, "upper_mark_eV": -0.4}}, "shares_within_0.3_eV_of_the_valence_band_top_percent": {"O 2p": 77, "Bi 6s": 11, "V 3d": 6, "the rest": 5}, "shares_within_0.3_eV_of_the_conduction_band_bottom_percent": {"V 3d": 61, "O 2p": 18, "Bi 6p": 13, "the rest": 8}, "shares_of_the_highest_filled_state_percent": {"O 2p": 66, "Bi 6s": 18, "V 3d": 11, "the rest": 5}, "shares_of_the_lowest_empty_state_percent": {"V 3d": 58, "Bi 6p": 18, "O 2p": 13, "the rest": 11}}, "structure": {"cell": {"a": 6.068, "c": 7.873}, "sites": [["Rb", "1a", 0, 0, 0], ["Rb", "2d", "1/3", "2/3", 0.3076], ["Bi", "1b", 0, 0, 0.5], ["V", "2d", "1/3", "2/3", 0.7531], ["O", "2d", "1/3", "2/3", 0.9621], ["O", "6i", 0.1776, 0.8224, 0.6782]], "relaxed_in": "r²SCAN", "starting_structure": "a calculated one, made by putting other elements into a structure from the Materials Project or the Crystallography Open Database and relaxing it with the learned potential PET-OMat"}, "ground_state": {"method": "r²SCAN", "program": "our DFT code", "energy_above_hull_meV_per_atom": 0, "magnetic_order": "none"}, "notes_on_the_results": {"notes": ["The highest energy at which Rb 4p holds most of the states is −8.62 eV, and the next band begins 4.45 eV above that.", "The remaining notes are on the crystal's structure and ground state.", "Without spin–orbit coupling, a wide gap in r²SCAN of an oxide of Bi is typically within about 10% of the measured edge of absorption."]}, "run_times": {"this_property": ["Our DFT code, r²SCAN single point with density of states (14 atoms, 100 k-points, 847-point k-mesh for the density of states): 14 s on 16 vCPUs (Intel Xeon)."]}}